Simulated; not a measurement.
{"defect": "a vacancy of O", "passivant": "F", "place": "0.2 Å into the monoclinic HfO₂ from interface 1, monoclinic HfO₂(001) under amorphous SiO₂", "stack": "monoclinic HfO₂(001) on amorphous SiO₂", "series": ["the passivants of one O vacancy (at O227, a vacancy of O) in a stack of monoclinic HfO₂(001) on amorphous SiO₂, by the passivant", "F at the O vacancy of amorphous SiO₂ in a stack of monoclinic HfO₂(001) on amorphous SiO₂, by its depth at interface 1, monoclinic HfO₂(001) under amorphous SiO₂"], "model": "The clean cell has 267 atoms and is 11.5 × 11.6 Å in the plane. It repeats 13 Å of monoclinic HfO₂ and 14 Å of amorphous SiO₂, with no vacuum. The periodic stack has 13 Å of monoclinic HfO₂(001), at its own lattice, and 14 Å of amorphous SiO₂, with two abrupt interfaces and no hydrogen. The glass was melted and quenched between the crystal's faces, with springs to keep the crystal whole, on the learned potential NEP89, and then annealed on the learned potential PET-MAD, while a restraint kept the layers from polarising along the normal. This one was chosen from 8 that r²SCAN relaxed, by their energies, gaps, built-in fields and odd coordinations. r²SCAN aged it by keeping whichever of 377 local disturbances lowered it, and relaxed its atoms and its period. It is one model of many possible local structures.", "method": "Plane-wave PAW DFT in our DFT code, with waves that fade out about a cutoff of 510 eV and end at 561, the one k-point (¼, ¼, ¼) and 0.01 eV of Gaussian smearing. The meta-GGA r²SCAN and the screened hybrid HSE06 each relaxed all the atoms, at a fixed lattice. The learned potential PET-MAD, which knows no charge, relaxed 44 starts of the bare defect and 46 with the passivant, and proposed their forms. Rough neutral single points, and then the relaxed states' orbitals, suggested which charges could be stable with the Fermi level between about -0.5 and 6.9 eV on HSE06's scale below. No charge past ±4 was tried, nor past ±2 in a cell that differs from the clean one only by an O atom or an added H. r²SCAN relaxed the likeliest forms, and any that were built by rule, with the charge +2, +1, 0, −1 or −2 when bare and +3, +2, +1, 0 or −1 with the passivant. In each charge that the bare defect or the passivated one held, it also relaxed any new form among the lowest two that another learned potential found from those forms and 32 or more distortions. For the bare and the passivated defect that search had two rounds, whose starts and forms are counted together, repeats included. The second had more and other distortions, and handed up to twice as many forms to r²SCAN. HSE06 relaxed the lowest of them, and further starts. Each charge's lowest state was then solved again with a free spin and a search for lower electronic states. A charge counts only if it stays at the defect, and its periodic images are removed by this study's own solution of Komsa and Pasquarello's model for layered dielectrics. The single points are only of the charges that HSE06 holds. So small a cell can't show a shallow level. A layer's band edges are calculated apart, in the same functional on a k-mesh, and lined up by the potential at its inner atoms. They are the bulk material's, and lack a thin layer's confinement, though a monolayer's are those of the lone sheet. A crystal's have r²SCAN's shift from spin–orbit coupling, which nothing else has, and a glass's lie in the tails of its bands. No energy has vibrations or temperature.", "known_errors": "Against 10 measured activation energies of H₂'s reaction with dangling bonds and of the H's loss, with zero-point terms, HSE06 was 0.35 eV off on average (16% of their size). That missed our marks, but beat predicting no change between like cases. The others' mean misses were: HISS 0.36 eV (17%), r²SCAN 0.39 eV (18%). At the Si and Ge of a channel, its barriers counted from H₂ in the gas were on average 0.33 eV too low (21%), and its energies to free an H atom 0.48 eV too high (18%). Some of the measured barriers count from H₂ dissolved in the oxide, which could move that first error by 0.1 eV (6%) either way. Those are all in Si, SiGe, SiC or SiO₂, and no other material's, passivant's or step's energy was checked. r²SCAN's anharmonic X–H stretches were on average 2.6% from 12 measured ones, some of them on free surfaces. That failed our check, as it did no better between like cases than predicting no change. Against 10 measured levels of dangling bonds at Si and SiC under SiO₂, HSE06 was 0.58 eV off on average (28% of the gap). That failed our check, as it did no better between like cases than predicting no change. On Si its +1/0 levels were on average 0.31 eV too low (28%), and its 0/−1 levels 0.13 eV too high (12%). On SiC those of a C adatom over a second-layer C, which may not be the measured centre, were 2.01 eV too high (62%). Against 46 measured levels of main-group defects in bulk crystals, placed in the middle of such stacks' channels, HSE06 gave a value for 43, and was 0.13 eV off on average (7% of the gap). That missed our marks, but beat predicting no change between like cases. Against 24 measured levels of transition metals placed likewise, HSE06 was 0.18 eV off on average (13% of the gap). That passed our check. Against 9 measured levels in insulators, which are less surely assigned, HSE06 gave a value for 7, and was 0.54 eV off on average (8% of the insulator's calculated gap), mostly too low. That missed our marks, but beat predicting no change between like cases. Against 36 measured valence offsets at insulators, HSE06 was 0.73 eV off on average (36% of their size), mostly too low. That missed our marks, but beat predicting no change between like cases. HSE06's isotropic hyperfine couplings were a median of 22% from 9 measured ones. That missed our marks, but beat predicting no change between like cases. This stack's HSE06 barrier for holes from monoclinic HfO₂ into amorphous SiO₂, as a mean over its interfaces, is 0.44 eV (43%) under the median of 2 laboratories' measurements. A 4×4 k-mesh moved r²SCAN's formation energies of seven defects by up to 0.03 eV (about 1%) in a stack on Si that is 12 Å wide, and a Si vacancy's by 0.18 eV (about 5%) in one of 11 Å. The search for forms had one round unless the method says two, and it can miss a lower one, above all in a glass. After one round, a harder search put some charge over 0.1 eV lower in r²SCAN in 18 of 70 random defects, by 0.55 eV on average (19% of those formation energies) and up to 1.3. After two, a third round did so in 8 of 50 others, by 0.47 eV on average (23% of those formation energies) and up to 1.0. A state with fewer than two unpaired electrons had our DFT code's light search for lower electronic states, and its standard one lowered none of 180 such states. In 139 defects, VASP's r²SCAN levels on the same structures differed by 0.02 eV on average (0.8% of the first layer's HSE06 gap). In 73 cases drawn at random, a wider search from another seed found a passivated form over 0.1 eV lower in r²SCAN for 21, by up to 3.44 eV (74% of its binding energy). In 69 cases, VASP's r²SCAN binding energy on the same structures differed by 0.03 eV on average (0.5%).", "notes": ["In HSE06's charge +1, 0 and −1 the passivated vacancy has moved or spread, by the test that the bare one has. Such a charge's energies and levels include that rearrangement.", "The lone interstitial: In HSE06's charge −1 it brings the new bond Si167–F268. Charge +1 is lower in part of the gap, with holes in a new bond between two of the stack's anions beside the F.", "Where a charge has rebonded, that goes into its binding and reaction energies too.", "Bare: In r²SCAN the search found a lower electronic state for charge −2, whose energy is given without a relaxation of its own.", "Bare: In HSE06's charge +2 every held start rebonded, so that the defect left the site at which it was made, or spread into the glass. A level to a charge that stayed includes that rearrangement, which needn't be undone when the carrier returns.", "Bare: In charge +2 the atoms ended in different forms in HSE06 and r²SCAN, so part of their difference is one of structure.", "Bare: At a level outside the gap of monoclinic HfO₂, one of the two charges would in time give its carrier to those bands. It stays at the defect here, since this thin cell's gap is wider or its own atoms hold it.", "With the passivant: In HSE06 these atoms have left their sites in the clean stack, by up to 2.2 Å: in charge +1, F268 and O233; in charge 0, O138; in charge −1, F268 and O138. The energies and levels of such a charge include that rearrangement.", "With the passivant: In charge −1 the atoms ended in different forms in HSE06 and r²SCAN, so part of their difference is one of structure.", "With the passivant: In charge +1 it lies 0.9 Å into the amorphous SiO₂ from interface 1, monoclinic HfO₂(001) under amorphous SiO₂.", "With the passivant: In charge −1 it lies 1.7 Å into the monoclinic HfO₂ from interface 1, monoclinic HfO₂(001) under amorphous SiO₂."], "conventions": "Edges, levels and orbitals count from each functional's own valence edge of monoclinic HfO₂, where that layer comes nearest to the bare defect, though a lone interstitial inside that layer counts from the edge at its own place. A built-in field makes that edge vary with depth, which moves any energy that changes the charge. A binding energy is what it takes to remove the passivant, and a reaction energy is negative where passivation gives energy off. An energy at an edge or at mid-gap has the Fermi level there in monoclinic HfO₂, and each defect in its lowest held charge. Atoms keep their numbers in the clean stack, added ones follow those, and z runs across the layers. Each near atom is at its periodic image nearest the defect, so a bond may cross the cell's edge. An IAO charge is an atom's charge in our DFT code's intrinsic atomic orbitals.", "band_edges_eV": {"HSE06": {"monoclinic HfO₂": {"valence": 0.0, "conduction": 5.68}, "amorphous SiO₂": {"valence": -0.54, "conduction": 6.93}}, "HISS": {"monoclinic HfO₂": {"valence": 0.0, "conduction": 6.51}, "amorphous SiO₂": {"valence": -0.62, "conduction": 7.92}}, "TASK": {"monoclinic HfO₂": {"valence": 0.0, "conduction": 5.51}, "amorphous SiO₂": {"valence": -0.47, "conduction": 8.03}}, "r²SCAN": {"monoclinic HfO₂": {"valence": 0.0, "conduction": 4.58}, "amorphous SiO₂": {"valence": -0.45, "conduction": 5.92}}, "G₀W₀ from HSE06, in the bulk crystal, on HSE06's scale, with no like correction to the defect's levels": {"known_error": "G₀W₀'s edges aren't shown to be better than the hybrids'. It has no vertex terms or vibrations, its gap of Si is 1.41 eV, or 26% over the 1.12 measured at room temperature, and a start from r²SCAN made seven crystals' gaps 6 to 15% narrower.", "monoclinic HfO₂": {"valence": -0.84, "conduction": 5.76}}}, "binding_energy_eV": {"against a free F atom": {"with both in charge +1": {"HSE06": 7.02, "HISS": 7.2, "r²SCAN": 7.23}, "with both in charge 0": {"HSE06": 5.27, "HISS": 5.43, "r²SCAN": 5.62}, "with both in charge −1": {"HSE06": 6.21, "HISS": 6.34, "r²SCAN": 6.42}, "at the valence edge": {"HSE06": 0.61, "HISS": 0.13}, "at mid-gap": {"HSE06": 3.45, "HISS": 3.38}, "at the conduction edge": {"HSE06": 6.1, "HISS": 6.12, "r²SCAN": 6.42}}, "against interstitial F, as found at one place 4.7 Å into the amorphous SiO₂": {"at the valence edge, with that as the fluoride ion": {"HSE06": 1.29}, "at mid-gap, with that as the fluoride ion": {"HSE06": 1.29}, "at the conduction edge, with that as the fluoride ion": {"HSE06": 1.1, "r²SCAN": 1.43}, "at the valence edge, with that in its lowest charge, which in HSE06 is +1": {"HSE06": -0.54}}}, "reaction_energy_at_mid-gap_eV": {"exchanging atoms with F₂ molecules": {"HSE06": -2.67, "HISS": -2.74}, "from HF, giving off 1/2 H₂": {"HSE06": 0.23, "HISS": 0.3}}, "effect on the gap of monoclinic HfO₂": {"bare, it has a deep level in the gap, with a charge that has rebonded; with the passivant, it has a deep level in the gap": ["HSE06", "HISS", "TASK", "r²SCAN"]}, "lowest_held_charges_as_the_Fermi_level_rises_through_that_gap": {"bare": {"HSE06": ["+2", "0", "−1", "−2"], "HISS": ["+2", "0", "−1", "−2"], "TASK": ["+2", "0", "−1"], "r²SCAN": ["+2", "0", "−1"]}, "passivated": {"HSE06": ["+1", "−1"], "HISS": ["+1", "0", "−1"], "TASK": ["+1", "0", "−1"], "r²SCAN": ["+1", "0", "−1"]}}, "charge_transition_levels_eV": {"bare": {"+2/+1, which are never the lowest together in HSE06": {"HSE06": 6.41, "HISS": 7.07, "TASK": 6.78}, "+2/0": {"HSE06": 4.54, "HISS": 5.19, "TASK": 4.63, "r²SCAN": 3.39}, "+1/0, which are never the lowest together in HSE06": {"HSE06": 2.66, "HISS": 3.3, "TASK": 2.47, "r²SCAN": 1.97}, "0/−1": {"HSE06": 5.32, "HISS": 6.02, "TASK": 4.92, "r²SCAN": 4.47}, "−1/−2": {"HSE06": 5.57, "HISS": 6.29, "TASK": 5.62, "r²SCAN": 4.79}}, "passivated": {"+1/0, which are never the lowest together in HSE06": {"HSE06": 4.41, "HISS": 5.07, "TASK": 4.2, "r²SCAN": 3.58}, "+1/−1": {"HSE06": 4.4, "HISS": 5.09, "TASK": 4.25, "r²SCAN": 3.63}, "0/−1, which are never the lowest together in HSE06": {"HSE06": 4.39, "HISS": 5.11, "TASK": 4.3, "r²SCAN": 3.67}}}, "agreement_of_the_functionals": {"spread_of_the_binding_energy_at_mid-gap": "1.34 eV, or 39% of HSE06's binding energy", "all_give_the_reaction_with_the_elements_one_sign": true}, "bare_at_mid-gap_in_HSE06": [{"charge": "+2", "net_spin_moment_mu_B": 0, "atoms": [{"atom": "Si152", "bonds_angstrom": {"O145": 1.59, "O237": 1.622, "O265": 1.639, "O233": 1.662}, "bond_angles_degrees": [96.3, 103.7, 104.7, 109.6, 114.4, 124.2], "iao_charge": 1.78, "iao_charge_in_the_clean_stack": 1.76}, {"atom": "Hf46", "bonds_angstrom": {"O249": 1.921, "O145": 2.011, "O122": 2.026, "O149": 2.136, "O118": 2.19, "O106": 2.344}, "iao_charge": 1.57, "iao_charge_in_the_clean_stack": 1.56}, {"atom": "Hf41", "bonds_angstrom": {"O105": 2.038, "O130": 2.073, "O94": 2.085, "O138": 2.133, "O116": 2.18, "O233": 2.251, "O265": 2.477}, "iao_charge": 1.59, "iao_charge_in_the_clean_stack": 1.59}, {"atom": "Hf36", "bonds_angstrom": {"O88": 1.98, "O92": 2.051, "O73": 2.083, "O106": 2.09, "O122": 2.116, "O62": 2.199}, "iao_charge": 1.53, "iao_charge_in_the_clean_stack": 1.55}, {"atom": "O117", "bonds_angstrom": {"Hf45": 2.076, "Hf47": 2.084, "Hf31": 2.449}, "bond_angles_degrees": [99.1, 121.5, 125.5], "iao_charge": -0.84, "iao_charge_in_the_clean_stack": -0.84}, {"atom": "O145", "bonds_angstrom": {"Si152": 1.59, "Hf46": 2.011}, "bond_angles_degrees": [142.3], "iao_charge": -0.86, "iao_charge_in_the_clean_stack": -0.86}, {"atom": "Hf42", "bonds_angstrom": {"O241": 1.92, "O122": 1.976, "O92": 2.052, "O244": 2.078, "O114": 2.144, "O109": 2.317}, "iao_charge": 1.52, "iao_charge_in_the_clean_stack": 1.53}, {"atom": "O233", "bonds_angstrom": {"Si152": 1.662, "Hf48": 2.119, "Hf41": 2.251}, "bond_angles_degrees": [102.4, 105.5, 143.0], "iao_charge": -0.87, "iao_charge_in_the_clean_stack": -0.86}], "distances_across_the_defect_angstrom": {"Si152–Hf41": 3.07, "Si152–Hf46": 3.41, "Hf46–Hf41": 4.19}, "new_bonds_angstrom": {"Hf41–O138": 2.13, "Hf41–O233": 2.25, "Hf46–O145": 2.01, "Hf48–O244": 2.27, "Si152–O265": 1.64}, "broken_bonds_angstrom": {"Hf36–O117": 2.85, "Hf41–O145": 3.65, "Hf42–O233": 4.14, "Hf45–O138": 4.01, "Hf47–O265": 4.68, "Hf48–O145": 3.96, "Hf49–O244": 3.57}, "largest_move_of_a_host_atom_angstrom": {"within 5 Å": 3.01, "beyond": 0.58}, "included_correction_for_periodic_images_eV": 0.21}], "passivated_in_HSE06": [{"charge": "+1", "net_spin_moment_mu_B": 0, "atoms": [{"atom": "F268", "bonds_angstrom": {"Si152": 1.6}, "iao_charge": -0.53}, {"atom": "Hf42", "bonds_angstrom": {"O241": 1.917, "O122": 1.969, "O92": 2.054, "O244": 2.091, "O114": 2.157, "O109": 2.316}, "iao_charge": 1.52, "iao_charge_in_the_clean_stack": 1.53}, {"atom": "O233", "bonds_angstrom": {"Si152": 1.582, "Hf46": 2.038}, "bond_angles_degrees": [138.3], "iao_charge": -0.88, "iao_charge_in_the_clean_stack": -0.86}, {"atom": "Hf48", "bonds_angstrom": {"O121": 2.005, "O116": 2.107, "O109": 2.128, "O253": 2.138, "O145": 2.147, "O248": 2.224, "O244": 2.263}, "iao_charge": 1.6, "iao_charge_in_the_clean_stack": 1.55}, {"atom": "Hf49", "bonds_angstrom": {"O124": 1.918, "O191": 1.927, "O114": 2.054, "O141": 2.079, "O108": 2.307}, "iao_charge": 1.57, "iao_charge_in_the_clean_stack": 1.58}, {"atom": "O244", "bonds_angstrom": {"Si189": 1.632, "Hf42": 2.091, "Hf48": 2.263}, "bond_angles_degrees": [98.8, 105.0, 155.5], "iao_charge": -0.85, "iao_charge_in_the_clean_stack": -0.87}], "new_bonds_angstrom": {"Hf46–O233": 2.04, "Hf48–O244": 2.26, "O133–Si171": 1.94, "Si152–F268": 1.6}, "broken_bonds_angstrom": {"Hf42–O233": 3.47, "Hf48–O233": 3.98, "Hf49–O244": 3.61}, "largest_move_of_a_host_atom_angstrom": {"within 5 Å": 2.2, "beyond": 0.55}, "included_correction_for_periodic_images_eV": 0.05, "near_atoms_angstrom": {"O233": [-0.36, -1.13, 1.44], "Hf46": [0.9, -1.79, -0.02], "O94": [-0.12, 0.74, -2.01], "Hf41": [-0.56, 2.11, -0.47], "O145": [-1.8, 0.92, 0.97], "Si152": [-0.79, 0.25, 2.09], "F268": [0.51, 1.15, 1.91], "O122": [-0.85, -2.27, -0.92], "O118": [2.2, -0.69, -1.36], "O130": [1.48, 2.26, -0.75], "O149": [2.56, 1.13], "O116": [-2.45, 1.72, -1.4], "Hf40": [1.88, 1.21, -2.59], "Hf32": [-1.81, 0.23, -3.06], "O265": [-0.54, 3.41, 1.06], "O109": [-3.11, -0.77, -1.67], "Hf48": [-3.63, 0.56, -0.09], "Hf42": [-2.72, -2.75, -0.53], "O244": [-3.56, -1.48, 0.9], "O92": [-3.69, -2.33], "Si189": [-4.37, -1.11, 2.27], "O241": [-2.52, -4.38, 0.46], "O253": [-4.59, 2.37, 0.49], "O248": [-4.91, 0.34, 1.71], "O191": [4.94, -2.01, 0.43], "O121": [-5.39, 0.07, -0.91], "O114": [-4.68, -2.99, -1.4], "O124": [3.67, -4.35, -0.91], "Hf49": [5.35, -3.79, -0.17], "O108": [-5.48, -5.44, -1.65], "O141": [5.66, -5.51, 0.96]}}, {"charge": "0", "net_spin_moment_mu_B": 1, "atoms": [{"atom": "F268", "bonds_angstrom": {"Hf46": 2.067, "Hf41": 2.12}, "bond_angles_degrees": [156.1], "iao_charge": -0.47}, {"atom": "Si152", "bonds_angstrom": {"O265": 1.631, "O237": 1.636, "O145": 1.676}, "bond_angles_degrees": [100.2, 109.0, 114.5], "iao_charge": 1.35, "iao_charge_in_the_clean_stack": 1.76}, {"atom": "Hf41", "bonds_angstrom": {"O130": 2.065, "O105": 2.12, "F268": 2.12, "O138": 2.124, "O94": 2.156, "O116": 2.156, "O145": 2.216}, "iao_charge": 1.6, "iao_charge_in_the_clean_stack": 1.59}, {"atom": "O265", "bonds_angstrom": {"Si166": 1.626, "Si152": 1.631}, "bond_angles_degrees": [134.3], "iao_charge": -0.91, "iao_charge_in_the_clean_stack": -0.84}, {"atom": "Hf45", "bonds_angstrom": {"O249": 1.948, "O124": 2.034, "O255": 2.057, "O117": 2.095, "O98": 2.124, "O106": 2.268}, "iao_charge": 1.52, "iao_charge_in_the_clean_stack": 1.57}, {"atom": "O138", "bonds_angstrom": {"Si166": 1.673, "Hf41": 2.124, "Hf47": 2.302}, "bond_angles_degrees": [104.0, 108.6, 147.2], "iao_charge": -0.88, "iao_charge_in_the_clean_stack": -0.86}, {"atom": "Hf47", "bonds_angstrom": {"O241": 1.928, "O245": 2.003, "O129": 2.053, "O117": 2.131, "O138": 2.302, "O105": 2.509}, "iao_charge": 1.62, "iao_charge_in_the_clean_stack": 1.64}, {"atom": "O233", "bonds_angstrom": {"Si189": 1.832, "Hf48": 2.014, "Hf42": 2.08}, "bond_angles_degrees": [107.2, 107.5, 112.4], "iao_charge": -0.78, "iao_charge_in_the_clean_stack": -0.86}], "new_bonds_angstrom": {"Hf41–O138": 2.12, "Hf41–F268": 2.12, "Hf46–F268": 2.07, "Si152–O265": 1.63, "Si189–O233": 1.83}, "broken_bonds_angstrom": {"Hf41–O265": 2.88, "Hf45–O138": 4.11, "Hf47–O265": 4.77, "Si152–O233": 2.92}, "largest_move_of_a_host_atom_angstrom": {"within 5 Å": 2.44, "beyond": 0.49}, "hirshfeld_spins": {"Si152": 0.62}, "hyperfine_couplings_MHz": [{"atom": "Si152", "isotope": "Si-29", "isotropic": -1240.9, "principal_values": [-1361.7, -1181.0, -1180.1]}, {"atom": "F268", "isotope": "F-19", "isotropic": 138.0, "principal_values": [107.2, 107.5, 199.5]}, {"atom": "O265", "isotope": "O-17", "isotropic": -79.8, "principal_values": [-92.6, -73.7, -73.2]}, {"atom": "O237", "isotope": "O-17", "isotropic": -43.5, "principal_values": [-70.8, -30.5, -29.4]}], "localised_orbitals": [{"eV": 2.65, "spin": "up", "filling": 1.0, "share_on_the_near_atoms": 0.8, "largest_shares": {"Si152": 0.57, "O237": 0.1}}, {"eV": 5.81, "spin": "down", "filling": 0.0, "share_on_the_near_atoms": 0.57, "largest_shares": {"Si152": 0.27, "Hf41": 0.06, "O237": 0.04}}], "included_correction_for_periodic_images_eV": -0.01}, {"charge": "−1", "net_spin_moment_mu_B": 0, "atoms": [{"atom": "F268", "bonds_angstrom": {"Hf41": 2.093, "Hf46": 2.106}, "bond_angles_degrees": [140.3], "iao_charge": -0.47}, {"atom": "Hf45", "bonds_angstrom": {"O249": 1.947, "O124": 2.043, "O255": 2.072, "O117": 2.103, "O98": 2.155, "O106": 2.192}, "iao_charge": 1.53, "iao_charge_in_the_clean_stack": 1.57}, {"atom": "O138", "bonds_angstrom": {"Si166": 1.671, "Hf41": 2.117, "Hf47": 2.273}, "bond_angles_degrees": [103.7, 104.0, 152.2], "iao_charge": -0.87, "iao_charge_in_the_clean_stack": -0.86}, {"atom": "Hf47", "bonds_angstrom": {"O241": 1.93, "O245": 2.007, "O129": 2.055, "O117": 2.133, "O138": 2.273, "O105": 2.391}, "iao_charge": 1.61, "iao_charge_in_the_clean_stack": 1.64}, {"atom": "O265", "bonds_angstrom": {"Si166": 1.626, "Si152": 1.701, "Hf41": 2.564}, "bond_angles_degrees": [88.4, 91.1, 139.9], "iao_charge": -0.9, "iao_charge_in_the_clean_stack": -0.84}, {"atom": "Si152", "bonds_angstrom": {"O237": 1.686, "O265": 1.701, "O145": 1.75, "Hf46": 3.041}, "bond_angles_degrees": [86.1, 89.6, 102.9, 104.8, 107.6, 147.7], "iao_charge": 1.02, "iao_charge_in_the_clean_stack": 1.76}, {"atom": "O233", "bonds_angstrom": {"Si189": 1.803, "Hf48": 2.019, "Hf42": 2.063}, "bond_angles_degrees": [108.3, 109.3, 113.7], "iao_charge": -0.78, "iao_charge_in_the_clean_stack": -0.86}], "new_bonds_angstrom": {"Hf41–O138": 2.12, "Hf41–F268": 2.09, "Hf46–Si152": 3.04, "Hf46–F268": 2.11, "Si152–O265": 1.7, "Si189–O233": 1.8}, "broken_bonds_angstrom": {"Hf45–O138": 4.18, "Si152–O233": 2.81}, "largest_move_of_a_host_atom_angstrom": {"within 5 Å": 2.34, "beyond": 0.75}, "localised_orbitals": [{"eV": 2.67, "spin": "both", "filling": 1.0, "share_on_the_near_atoms": 0.82, "largest_shares": {"Si152": 0.49, "Hf46": 0.13}}], "included_correction_for_periodic_images_eV": 0.04}], "higher_forms_with_the_passivant": {"charge +1": {"r²SCAN": [{"eV_higher": 0.4, "net_spin_moment_mu_B": 0, "new_bonds_angstrom": {"Hf46–F268": 2.32, "Si152–F268": 1.62}}, {"eV_higher": 0.73, "net_spin_moment_mu_B": 0, "new_bonds_angstrom": {"Hf41–O138": 2.14, "Hf41–F268": 2.17, "Hf46–F268": 2.11, "Si152–O265": 1.57, "Si189–O233": 1.87}, "broken_bonds_angstrom": {"Hf41–O265": 3.14, "Hf45–O138": 4.15, "Hf47–O265": 4.85, "Si152–O233": 3.21}}, {"eV_higher": 1.5, "net_spin_moment_mu_B": 0, "new_bonds_angstrom": {"Hf41–F268": 2.12, "Hf46–F268": 2.2, "Si152–O232": 1.81}, "broken_bonds_angstrom": {"Hf41–O145": 3.02}}]}, "charge 0": {"r²SCAN": [{"eV_higher": 0.63, "net_spin_moment_mu_B": 1, "new_bonds_angstrom": {"Hf41–F268": 2.1, "Hf46–F268": 2.11}}, {"eV_higher": 1.07, "net_spin_moment_mu_B": 1, "new_bonds_angstrom": {"Hf46–F268": 2.34, "Si152–F268": 1.59}}, {"eV_higher": 1.27, "net_spin_moment_mu_B": 1, "new_bonds_angstrom": {"Hf46–O94": 2.13, "Hf46–F268": 2.4, "Si152–F268": 1.61, "Si161–O249": 1.81}, "broken_bonds_angstrom": {"Hf40–O94": 2.97}}, {"eV_higher": 1.33, "net_spin_moment_mu_B": 1, "new_bonds_angstrom": {"Hf46–F268": 2.37, "Si152–F268": 1.63}}]}, "charge −1": {"r²SCAN": [{"eV_higher": 0.24, "net_spin_moment_mu_B": 0, "new_bonds_angstrom": {"Hf32–F268": 2.68, "Hf41–F268": 2.12, "Hf46–Si152": 3.03, "Hf46–F268": 2.15}}, {"eV_higher": 1.61, "net_spin_moment_mu_B": 0, "new_bonds_angstrom": {"Hf46–O94": 2.05, "Hf46–F268": 2.47, "Si152–F268": 1.6, "Si161–O249": 1.8}, "broken_bonds_angstrom": {"Hf40–O94": 3.19}}]}}, "charges_tried_and_not_held_with_the_passivant": {"r²SCAN": {"+3": "a hole lay in the stack's own filled states, wholly or in part", "+2": "a hole lay in the stack's own filled states, wholly or in part"}}, "run_times": ["r²SCAN relaxation in our DFT code, 77 runs (266 to 268 atoms): 122 to 2,858 s each on 16 vCPUs (AMD EPYC, AMD EPYC 9755, AMD EPYC 9R45, Intel Xeon, Intel Xeon 6975P-C).", "search of the defect's forms with the learned potential PET-MAD, 6 runs (266 to 268 atoms): 174 to 581 s each on 16 vCPUs (AMD EPYC, Intel Xeon).", "r²SCAN single point with a search for lower states in our DFT code, 12 runs (266 to 268 atoms): 174 to 1,080 s each on 32 vCPUs (AMD EPYC, Intel Xeon).", "r²SCAN rough single points on the proposed forms in our DFT code, 11 runs (266 to 268 atoms): 62 to 637 s each on 16 vCPUs (AMD EPYC, Intel Xeon, Intel Xeon 6975P-C, Intel Xeon Platinum 8259CL, Intel Xeon Platinum 8488C).", "relaxations with a learned potential, and not DFT, 22 runs (266 to 268 atoms): 4 to 19 s each on one shared H100.", "HSE06 relaxation in our DFT code, 2 runs (267 to 268 atoms): 392 to 445 s each on 32 vCPUs (AMD EPYC).", "HSE06 single point with a search for lower states in our DFT code, 5 runs (266 to 267 atoms): 61 to 228 s each on one H200.", "HSE06 relaxation in our DFT code, 3 runs (266 atoms): 27 to 49 s each on one H200.", "HSE06 relaxation in our DFT code, 9 runs (266 to 268 atoms): 23 to 131 s each on one H100.", "HSE06 single point with a search for lower states in our DFT code, 7 runs (266 to 268 atoms): 59 to 84 s each on one H100.", "HISS single point with a search for lower states in our DFT code, 4 runs (266 to 267 atoms): 80 to 98 s each on one H200.", "HISS single point with a search for lower states in our DFT code, 5 runs (266 to 267 atoms): 72 to 273 s each on one H100.", "TASK single point with a search for lower states in our DFT code, 6 runs (266 to 267 atoms): 306 to 1,218 s each on 32 vCPUs (AMD EPYC, AMD EPYC 9755).", "TASK single point with a search for lower states in our DFT code (267 atoms): 20 s on one H200.", "r²SCAN single point with a search for lower states in our DFT code, 2 runs (267 atoms): 19 s each on one H100.", "TASK single point with a search for lower states in our DFT code, 2 runs (267 atoms): 20 to 31 s each on one H100.", "r²SCAN relaxation in our DFT code, 2 runs (267 atoms): 16 to 19 s each on one H100."]}